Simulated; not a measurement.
{"formula": "Fe2AlB2", "space_group": "Cmmm", "property": "thermal expansion", "method": {"name": "the quasi-harmonic approximation to first order (Grüneisen's relation), by finite displacements in r²SCAN", "program": "The DFT code for the forces and stresses, with our own scripts for the phonons and their sums", "known_error": "In our test of r²SCAN on 24 metals, mostly elements, the mean coefficient near 300 K was typically 10% from the measured one, and nine in ten were within 27%, while along an axis r²SCAN and PBEsol differed by up to 7 × 10⁻⁶/K in seven metals, and by 17 in a layered one."}, "notes": ["The phonons are frozen waves at 3 special wavevectors, in supercells of up to 20 atoms, with the crystal pulled and pushed by up to 0.8%.", "The modes and the stiffness are kept as at 0 K, so above 300 K a real crystal's coefficient usually rises further than these do.", "The full quasi-harmonic approximation, which lets the crystal soften as it swells and here, as a simplification, takes each frequency as a straight line in the strain, is no surer than the first order.", "The middle third of the modes may mix unlike ones, so its mean frequency may be that of none of them.", "In our test, a finer set of wavevectors typically moved the Grüneisen parameter of a group of modes by under 0.1, but by up to 0.4, and its mean frequency by up to 6%.", "The listed modes are at the volume of 0 K, and their Grüneisen parameters are for pressure from all sides. A single mode's is less sure than a group's, above all at a low frequency.", "In a metal the axes are much less sure than their mean.", "Left out are defects, melting and other changes of phase, and any anharmonicity beyond the modes' shift with strain.", "The spins are held in their order of 0 K at every temperature, so the change of volume as that order is lost, as in Invar, is left out too, as is their heat capacity.", "Heat's excitation of an ion's low-lying d or f levels isn't calculated, so where such levels are unequally filled the axes can be far off.", "In our test of r²SCAN on magnetic metals, the mean coefficient was 1% too high for Fe, 18% too high for Co, 19% too low for Ni (against values from memory), and 2.4 times the measured one for Cr, which is near its Néel point.", "A mean coefficient is over the directions, and at one temperature unless a range is named. The bulk moduli are Reuss's bound. Those at 0 and 300 K are the static lattice's at those temperatures' volumes, so they have only the softening that comes from swelling. The modes are grouped by frequency, and their Grüneisen parameters are weighted by heat capacity. Those, the thermal pressures and any compliances are at the volume of 0 K with zero-point motion, and the mean coefficient is the thermal pressure over three times the modulus there.", "Wavevectors q are in the reciprocal axes of the conventional cell.", "The remaining notes are on the crystal's structure and ground state.", "r²SCAN puts the magnetic metals Cr, Fe and Co too low in energy beside many of their compounds, so one that has been made can seem unstable, most of all where that element is among its competing phases.", "r²SCAN can give a metal moments that are too large, or that the real one lacks, and can choose the wrong order."], "caution": "The crystal's structure or ground state is in some doubt; see the notes after the results.", "values": {"mean_linear_expansion_at_300_K_1e-6_per_K": 7.2, "expansion_by_axis_at_300_K_1e-6_per_K": {"a": 6.4, "b": 7.0, "c": 8.1}, "thermal_pressure_by_axis_at_300_K_MPa_per_K": {"a": 4.8, "b": 4.6, "c": 4.9}, "compliances_at_0_K_per_TPa": {"S11": 2.51, "S22": 2.78, "S33": 2.85, "S12": -0.58, "S13": -0.6, "S23": -0.63}, "mean_linear_expansion_by_temperature_1e-6_per_K": {"100 K": 2.3, "200 K": 5.5, "300 K": 7.2, "400 K": 8.1, "500 K": 8.6, "700 K": 9.0, "1000 K": 9.3, "1300 K": 9.3}, "mean_linear_expansion_from_300_to_1000_K_1e-6_per_K": 8.7, "fully_quasi_harmonic_expansion_at_300_K_1e-6_per_K": 7.4, "electrons_part_of_expansion_1e-6_per_K": -0.1, "mean_gruneisen_parameter_at_300_K": 1.45, "mean_frequency_by_third_of_the_modes_cm-1": {"lowest": 227, "middle": 347, "highest": 661}, "gruneisen_parameter_by_third_of_the_modes": {"lowest": 1.5, "middle": 1.6, "highest": 1.3}, "part_of_mean_expansion_by_third_of_the_modes_1e-6_per_K": {"lowest": 3.0, "middle": 2.9, "highest": 1.4}, "thermal_pressure_at_300_K_MPa_per_K": 4.8, "zero_point_swelling_percent_of_volume": 0.82, "volume_at_300_K_Å3_per_atom": 9.16, "density_at_300_K_g_per_cm3": 5.81, "static_bulk_modulus_GPa": 228, "bulk_modulus_at_0_K_GPa": 221, "bulk_modulus_at_300_K_GPa": 219, "heat_capacity_at_constant_pressure_at_300_K_J_per_K_mol_atoms": 18.3, "specific_heat_at_300_K_J_per_g_K": 0.571, "electrons_part_of_heat_capacity_J_per_K_mol_atoms": 0.1, "calculated_wavevectors": [{"at": "q = (0, 0, 1/4)", "percent_of_zone": 25.0, "modes_as_cm-1_and_gruneisen_parameter": [[132, 1.8], [144, 1.9], [215, 1.53], [244, 2.01], [259, 1.42], [265, 1.61], [266, 0.9], [325, 1.56], [342, 1.85], [477, 1.59], [548, 1.22], [586, 1.49], [605, 1.31], [685, 1.25], [892, 1.03]]}, {"at": "q = (1/4, 1/4, 1/4)", "percent_of_zone": 50.0, "modes_as_cm-1_and_gruneisen_parameter": [[182, 1.31], [187, 1.09], [255, 1.48], [257, 1.04], [264, 1.82], [283, 1.49], [287, 1.99], [310, 1.6], [345, 1.69], [518, 1.27], [544, 1.5], [551, 1.26], [578, 1.31], [726, 1.27], [895, 1.03]]}, {"at": "q = (1/2, 1/2, 1/4)", "percent_of_zone": 25.0, "modes_as_cm-1_and_gruneisen_parameter": [[232, 1.53], [238, 1.35], [262, 1.57], [264, 0.99], [274, 1.81], [282, 1.39], [301, 1.43], [326, 1.91], [348, 1.55], [509, 1.29], [535, 1.56], [544, 1.27], [547, 1.26], [842, 1.08], [844, 1.09]]}]}, "measured": ["The measured bulk modulus is 162.4 GPa, at 298 K, by mechanical resonance, on a polycrystal (Bai et al., Journal of the American Ceramic Society, 2020).", "Measured: linear thermal expansion coefficient 13.5 10⁻⁶/K (polycrystal, 295 to 1348 K, dilatometry).", "Measured: volume 9.28 Å³/atom (diffraction)."], "structure": {"cell": {"a": 2.89, "b": 10.939, "c": 2.864}, "sites": [["Fe", "4i", 0, 0.1472, 0], ["Al", "2c", 0.5, 0, 0.5], ["B", "4j", 0, 0.2943, 0.5]], "relaxed_in": "r²SCAN", "starting_structure": "a measured one from the Crystallography Open Database"}, "ground_state": {"method": "r²SCAN", "program": "dft", "energy_above_hull_meV_per_atom": 5, "magnetic_order": "ferromagnetic"}, "notes_on_the_results": {"notes": ["The wavevectors were chosen by the learned potential PET-OMat, which gives 7.1 × 10⁻⁶/K for the mean coefficient at 300 K, on a structure that the potential relaxed and DFT didn't. To judge by it, this set may miss the mean coefficient by 0.4 × 10⁻⁶/K, and an axis by 1.0.", "No mode at these wavevectors has a negative Grüneisen parameter.", "In DFT the crystal has no imaginary mode at the wavevectors that were calculated for these numbers, near the volume that zero-point motion gives it. The electrons are smeared by 0.25 eV, which can hide an instability that comes from states near the Fermi level. The crystal is stable throughout the zone in the learned potential PET-OMat, on a structure that the potential relaxed and DFT didn't.", "A separate calculation of its harmonic spectrum, by frozen waves, found no imaginary mode at its own wavevectors.", "The remaining notes are on the crystal's structure and ground state.", "The crystal lies 5 meV per atom above another structure of this formula, one from our own calculations in space group Pbam."]}, "run_times": {"this_property": ["The learned potential PET-OMat, relaxation, and quasi-harmonic phonons in supercells (5-atom unit cell): 89 s on 4 vCPUs (AMD EPYC).", "r²SCAN single point, 20 runs (5 atoms, 1,944 k-points, spin-polarised): 25 to 35 s each on 4 vCPUs (AMD EPYC), summing to 10 min.", "r²SCAN single point, 90 runs (20 atoms, spin-polarised): from 23 s (150 k-points) to 37 s (160 k-points) on 16 vCPUs (AMD EPYC), summing to 45 min.", "Together these used 13 vCPU-hours."]}}